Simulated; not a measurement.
{"material": "amorphous SiO₂/largely crystalline HfO₂ with an oxide layer of 75% Pb and 25% Sc", "family": "dipole layers between amorphous silica and largely crystalline hafnia", "design": {"dopant": "Sc", "codopant": "Pb", "share": 75}, "added_cations_1e14_per_cm2": {"Pb": 5.44, "Sc": 1.81}, "method": "Learned potentials made this structure. NEP89 quenched the two films, and PET-MAD relaxed them, and then, with every mass set to 25 u, melted the middle of the stack at 5000 K, held it at 3200 K for 4.5 ps, cooled it to 1400 K in 9 ps and then to 100 K, and relaxed it. r²SCAN at 500 eV (PAW, Γ point, dipole correction) then relaxed it for up to 12 steps, towards 0.12 eV/Å. Atoms tagged 0 stayed where the potentials put them, and those tagged 2 moved as one body. The undoped stacks' and crystalline oxides' values were calculated beforehand in the DFT code, with the same PAW files. A threshold shift is the vacuum step of a blank, which is the same stack with a layer of HfO₂, less this stack's.", "check_against_measurements": "This method missed its check: for six elements, differences between mean shifts were 0.32 V off, where 0.25 was allowed and predicting no change gives 0.44. That supports a large change's direction, and not its size. The other quantities are unchecked. No measured shift was compared for Pb. Measured with Sc alone, in other stacks: −0.05 V for a whole film of its oxide, with fixed charge taken out (Adachi et al., ECS Transactions 11(4), 157, 2007).", "limits": "There is no silicon channel, gate metal or fixed charge, and the layer was put at the interface by hand. The potentials have no explicit long-range electrostatics. PET-MAD's energies favour large dipoles more than r²SCAN's do, so it probably exaggerates differences between layers. The slab's free faces can set its gap. The melt's height is fixed by an assumed volume for each oxide, which the added thickness mostly repeats.", "note": "This is one small glass. Its step scatters from glass to glass by 0.6 to 1.2 V, depending on the layer, so only the mean of many is a prediction. A state's shares are as the DFT code divides it among the atoms, and another division would give other shares.", "zero_of_the_shifts": "The blank only adds HfO₂ to HfO₂, which should shift nothing, yet its vacuum step lies 0.26 ± 0.05 V from that of the stack with no layer, for an unknown cause. So the zero of these shifts is unsure by about that much, and those from the blank were mostly more negative than the measured ones.", "threshold_shift_of_all_cells_V": {"mean": -0.781, "standard_error": 0.069, "cells": 127, "mean_from_the_stack_with_no_layer": -0.507}, "r2SCAN": {"vacuum_step_hafnia_less_silica_eV": -0.685, "slab_gap_eV": 3.046, "highest_filled_state_shares": {"Si": 0.0, "O": 0.74, "Hf": 0.04, "Pb": 0.21, "Sc": 0.01}, "lowest_empty_state_shares": {"Si": 0.03, "O": 0.34, "Hf": 0.0, "Pb": 0.62, "Sc": 0.0}, "threshold_shift_V": -0.941, "largest_force_left_eV_per_angstrom": 0.115, "dopants": {"Pb": {"effective_coordination_number": 3.09, "oxygen_bond_angstrom": 2.304, "share_of_its_oxygens_on_Si": 0.47, "share_of_its_oxygens_on_Hf": 0.59}, "Sc": {"effective_coordination_number": 4.56, "oxygen_bond_angstrom": 2.086, "share_of_its_oxygens_on_Si": 0.6, "share_of_its_oxygens_on_Hf": 0.5}}, "Si_O_Si_bridges": 42, "oxygens_on_one_Si": 12, "O_O_bonds": 0}, "structure_from_the_learned_potentials": {"cell_angstrom": [10.5, 10.5, 30.0], "elements": "Si Si O O Si O O Si O Si Si Si O O O O Si Si O O O O Si O O O O O Si O Si O O O O O Si O Si O Si O O O O O O O O O Si O Si Si Si Si O Si O O O O O Si Si O O O O O O Si O O O O O O Hf O O O O O Hf O O Hf O Hf O O Hf O O O Hf Hf O Hf Hf O O Hf O O O O Hf Hf O Hf Hf Hf O O O O Hf O O O O O O O Hf O Hf Hf O O Hf O O O O Hf Hf Hf O Hf O O Pb O O Pb Pb O O Sc Pb Sc O O O Pb O Pb O", "tags": "10011110111001011101001010100101101010011100011111101000111000010011101011221221211222222111112112122221121222212121111222111111212221212121112211111111111111111", "positions_angstrom": [[2.692, 5.778, 17.152], [10.06, 7.42, 6.558], [2.42, 7.739, 7.696], [3.793, 8.078, 9.992], [0.055, 4.58, 15.625], [0.544, 3.512, 9.624], [6.286, 5.465, 10.313], [6.4, 3.985, 7.104], [5.638, 10.328, 10.976], [2.255, 0.681, 12.412], [8.619, 1.653, 12.224], [7.18, 6.887, 6.252], [9.618, 8.591, 7.61], [9.563, 6.18, 18.407], [2.889, 2.609, 8.62], [0.852, 9.353, 10.127], [10.018, 3.732, 10.831], [7.706, 5.039, 9.699], [6.654, 5.325, 6.162], [10.478, 5.144, 11.541], [2.307, 5.9, 5.901], [6.117, 7.909, 5.521], [5.121, 4.886, 11.267], [0.992, 3.598, 7.094], [4.095, 4.094, 10.284], [8.722, 7.001, 5.692], [10.05, 7.838, 11.798], [6.251, 1.048, 8.668], [8.091, 9.01, 7.974], [8.114, 2.634, 13.411], [3.432, 8.661, 8.546], [2.159, 0.983, 10.805], [3.825, 0.539, 12.814], [0.709, 1.144, 8.542], [8.444, 3.844, 10.518], [4.889, 4.062, 7.674], [9.329, 6.397, 11.512], [2.571, 5.163, 8.375], [4.986, 8.916, 6.146], [2.083, 7.521, 11.804], [1.6, 0.162, 9.507], [1.369, 9.82, 12.653], [0.806, 8.001, 5.654], [0.138, 6.085, 7.319], [6.625, 2.439, 6.523], [6.216, 10.283, 13.656], [7.76, 1.242, 10.933], [8.185, 6.17, 12.573], [10.048, 2.405, 11.758], [8.74, 6.29, 9.952], [3.678, 7.598, 11.519], [2.778, 10.134, 8.539], [0.926, 8.651, 11.6], [1.266, 2.675, 8.429], [3.678, 4.028, 8.74], [6.469, 0.862, 7.043], [4.244, 6.138, 11.821], [5.106, 10.078, 12.498], [9.271, 0.436, 13.077], [7.447, 4.266, 8.303], [7.717, 10.283, 6.987], [4.834, 8.659, 7.752], [3.55, 8.438, 5.459], [6.841, 0.29, 9.999], [1.484, 5.181, 7.149], [7.299, 7.582, 7.737], [1.718, 1.91, 13.306], [7.755, 9.538, 9.477], [8.077, 0.629, 15.85], [5.354, 0.035, 6.118], [4.492, 8.574, 12.499], [2.321, 7.546, 6.081], [10.07, 4.0, 20.166], [8.051, 1.83, 18.532], [3.554, 4.36, 24.49], [6.0, 7.854, 24.537], [7.539, 0.852, 20.893], [6.32, 6.102, 22.725], [7.436, 0.854, 23.005], [4.822, 4.608, 20.319], [3.599, 6.099, 22.529], [0.469, 4.072, 14.126], [7.556, 7.568, 20.86], [8.853, 9.602, 22.528], [7.437, 4.353, 23.011], [8.807, 7.855, 24.486], [3.553, 0.855, 24.48], [2.188, 7.851, 23.007], [5.995, 0.85, 24.53], [1.087, 2.62, 20.041], [9.804, 3.192, 16.084], [6.98, 7.6, 17.141], [9.181, 9.848, 20.257], [7.217, 5.775, 19.008], [8.801, 0.856, 24.482], [10.108, 1.247, 20.537], [8.104, 5.974, 17.051], [10.101, 6.102, 24.114], [2.678, 7.92, 20.813], [2.188, 4.354, 23.011], [4.853, 9.6, 24.109], [6.318, 2.604, 22.723], [1.073, 9.603, 22.727], [5.542, 4.624, 18.304], [2.282, 0.978, 20.907], [5.999, 4.349, 24.541], [0.619, 2.142, 18.166], [8.847, 2.608, 22.529], [4.85, 6.101, 24.117], [2.185, 0.854, 23.009], [3.598, 2.61, 22.53], [8.9, 5.956, 20.328], [7.44, 7.852, 23.01], [4.143, 2.716, 20.469], [1.069, 6.102, 22.72], [0.36, 0.761, 15.702], [6.863, 4.465, 16.811], [4.75, 6.689, 18.919], [8.534, 2.606, 20.389], [8.805, 4.36, 24.487], [3.601, 9.6, 22.524], [1.068, 2.603, 22.72], [4.859, 0.801, 20.474], [2.902, 2.614, 18.988], [2.334, 4.203, 20.922], [5.32, 0.094, 17.18], [9.562, 1.21, 17.217], [10.047, 8.012, 20.261], [10.1, 9.602, 24.116], [3.328, 6.014, 20.309], [0.75, 7.85, 24.537], [0.744, 0.854, 24.538], [4.85, 2.603, 24.116], [7.671, 4.344, 20.956], [0.748, 4.35, 24.537], [2.704, 9.83, 18.407], [3.557, 7.853, 24.479], [3.381, 9.827, 20.366], [10.099, 2.603, 24.114], [6.54, 7.762, 19.141], [5.614, 2.668, 18.901], [6.248, 0.636, 18.967], [6.324, 9.601, 22.717], [8.847, 6.104, 22.528], [6.096, 1.438, 15.401], [7.56, 9.558, 19.064], [3.956, 4.758, 17.088], [8.313, 9.415, 14.398], [2.44, 1.419, 17.073], [2.136, 5.909, 18.7], [1.454, 5.075, 16.313], [4.139, 8.8, 17.485], [0.56, 7.99, 18.202], [10.302, 2.012, 14.309], [5.042, 9.147, 19.321], [5.536, 3.988, 12.495], [9.98, 10.112, 18.372], [7.169, 4.676, 13.875], [3.08, 7.293, 16.664], [2.22, 4.128, 12.861], [9.493, 5.8, 15.602]]}, "structure_after_r2SCAN": {"cell_angstrom": [10.5, 10.5, 30.0], "elements": "Si Si O O Si O O Si O Si Si Si O O O O Si Si O O O O Si O O O O O Si O Si O O O O O Si O Si O Si O O O O O O O O O Si O Si Si Si Si O Si O O O O O Si Si O O O O O O Si O O O O O O Hf O O O O O Hf O O Hf O Hf O O Hf O O O Hf Hf O Hf Hf O O Hf O O O O Hf Hf O Hf Hf Hf O O O O Hf O O O O O O O Hf O Hf Hf O O Hf O O O O Hf Hf Hf O Hf O O Pb O O Pb Pb O O Sc Pb Sc O O O Pb O Pb O", "tags": "10011110111001011101001010100101101010011100011111101000111000010011101011221221211222222111112112122221121222212121111222111111212221212121112211111111111111111", "positions_angstrom": [[2.506, 5.58, 17.238], [10.06, 7.42, 6.558], [2.42, 7.739, 7.696], [3.788, 8.051, 9.981], [-0.12, 4.407, 15.708], [0.528, 3.512, 9.613], [6.271, 5.464, 10.302], [6.4, 3.985, 7.104], [5.592, 10.293, 10.951], [2.196, 0.648, 12.42], [8.61, 1.595, 12.231], [7.18, 6.887, 6.252], [9.618, 8.591, 7.61], [9.326, 5.959, 18.532], [2.889, 2.609, 8.62], [0.84, 9.324, 10.112], [9.986, 3.674, 10.817], [7.691, 5.02, 9.712], [6.654, 5.325, 6.162], [10.446, 5.066, 11.578], [2.307, 5.9, 5.901], [6.117, 7.909, 5.521], [5.119, 4.857, 11.265], [0.992, 3.598, 7.094], [4.095, 4.078, 10.276], [8.722, 7.001, 5.692], [10.038, 7.782, 11.804], [6.251, 1.048, 8.668], [8.091, 9.01, 7.974], [8.118, 2.57, 13.42], [3.432, 8.661, 8.546], [2.106, 0.97, 10.816], [3.775, 0.515, 12.791], [0.709, 1.144, 8.542], [8.413, 3.806, 10.516], [4.889, 4.062, 7.674], [9.312, 6.34, 11.542], [2.571, 5.163, 8.375], [4.986, 8.916, 6.146], [2.059, 7.468, 11.764], [1.583, 0.147, 9.508], [1.345, 9.764, 12.641], [0.806, 8.001, 5.654], [0.138, 6.085, 7.319], [6.625, 2.439, 6.523], [6.153, 10.256, 13.633], [7.722, 1.202, 10.953], [8.169, 6.11, 12.599], [10.02, 2.322, 11.699], [8.744, 6.25, 9.973], [3.656, 7.55, 11.504], [2.778, 10.134, 8.539], [0.907, 8.602, 11.581], [1.266, 2.675, 8.429], [3.678, 4.028, 8.74], [6.469, 0.862, 7.043], [4.239, 6.102, 11.825], [5.051, 10.052, 12.474], [9.229, 0.36, 13.087], [7.447, 4.266, 8.303], [7.717, 10.283, 6.987], [4.834, 8.659, 7.752], [3.55, 8.438, 5.459], [6.811, 0.269, 10.003], [1.484, 5.181, 7.149], [7.299, 7.582, 7.737], [1.627, 1.826, 13.362], [7.737, 9.526, 9.474], [7.894, 0.453, 15.883], [5.354, 0.035, 6.118], [4.44, 8.548, 12.491], [2.321, 7.546, 6.081], [9.748, 3.781, 20.278], [7.786, 1.586, 18.59], [3.195, 4.144, 24.574], [5.64, 7.638, 24.622], [7.209, 0.645, 20.971], [5.96, 5.886, 22.81], [7.077, 0.638, 23.09], [4.529, 4.39, 20.448], [3.239, 5.883, 22.614], [0.269, 3.936, 14.187], [7.205, 7.359, 20.956], [8.494, 9.386, 22.613], [7.078, 4.137, 23.096], [8.448, 7.638, 24.571], [3.194, 0.639, 24.565], [1.828, 7.635, 23.092], [5.635, 0.634, 24.615], [0.784, 2.404, 20.156], [9.669, 3.002, 16.162], [6.761, 7.371, 17.225], [8.863, 9.642, 20.362], [6.972, 5.582, 19.1], [8.442, 0.64, 24.566], [9.784, 1.034, 20.641], [7.885, 5.753, 17.155], [9.742, 5.886, 24.199], [2.36, 7.712, 20.862], [1.829, 4.137, 23.096], [4.493, 9.384, 24.194], [5.959, 2.388, 22.808], [0.714, 9.387, 22.812], [5.327, 4.409, 18.448], [1.944, 0.734, 20.99], [5.639, 4.133, 24.626], [0.351, 1.922, 18.286], [8.487, 2.391, 22.614], [4.491, 5.885, 24.202], [1.825, 0.638, 23.094], [3.238, 2.394, 22.615], [8.597, 5.733, 20.44], [7.08, 7.636, 23.096], [3.871, 2.51, 20.598], [0.71, 5.886, 22.805], [0.153, 0.548, 15.797], [6.652, 4.229, 16.944], [4.495, 6.458, 19.061], [8.208, 2.394, 20.467], [8.446, 4.144, 24.572], [3.242, 9.384, 22.609], [0.708, 2.387, 22.804], [4.546, 0.576, 20.563], [2.633, 2.41, 19.12], [2.009, 3.998, 21.012], [5.074, -0.04, 17.218], [9.338, 0.967, 17.324], [9.714, 7.799, 20.398], [9.741, 9.386, 24.201], [3.045, 5.801, 20.404], [0.39, 7.634, 24.622], [0.384, 0.638, 24.623], [4.49, 2.387, 24.201], [7.333, 4.122, 21.037], [0.389, 4.134, 24.622], [2.435, 9.7, 18.464], [3.198, 7.637, 24.564], [3.078, 9.623, 20.441], [9.74, 2.387, 24.199], [6.253, 7.554, 19.208], [5.392, 2.467, 19.077], [5.96, 0.428, 19.062], [5.964, 9.385, 22.802], [8.488, 5.888, 22.613], [5.937, 1.321, 15.49], [7.262, 9.348, 19.157], [3.758, 4.541, 17.213], [8.198, 9.32, 14.371], [2.23, 1.317, 17.181], [1.901, 5.679, 18.765], [1.303, 4.888, 16.348], [3.852, 8.69, 17.524], [0.327, 7.761, 18.394], [10.202, 1.84, 14.416], [4.741, 8.951, 19.345], [5.576, 3.935, 12.454], [9.692, 9.876, 18.476], [7.151, 4.585, 13.894], [2.901, 7.089, 16.745], [2.038, 4.088, 12.981], [9.304, 5.614, 15.724]]}, "run_times": ["melt and quench of 2 cells with the learned potential PET-MAD, 64 runs (161 atoms): 2,574 to 8,389 s each on 4 vCPUs (AMD EPYC, Intel Xeon).", "r²SCAN relaxation, 128 runs (161 atoms): 114 to 1,259 s each on 16 vCPUs (AMD EPYC, Intel Xeon).", "HSE06 single point, 4 runs (161 atoms): 429 to 962 s each on 16 vCPUs (AMD EPYC, Intel Xeon)."]}